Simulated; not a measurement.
{"material": "amorphous ZrO₂", "defect": "holes trapped by the film itself, singly and as a closed-shell pair", "method": "These results are calculated by density functional theory, in the hybrid HSE06 unless a key names another functional. The film is modelled by 6 periodic cells, with no surface, which were chosen from 12 for a low energy and a wide gap. First the learned potential PET-MAD-S 1.6 quenched them from the melt at about 70 K/ps, with springs to keep hot anions from pairing. r²SCAN then aged each by keeping whichever of over 100 local disturbances lowered it, and r²SCAN+rVV10 relaxed it to zero stress. Plain r²SCAN then relaxed its atoms once more. Each site is one cell, with the deepest trap that was found in it at each charge. A pair can lie elsewhere than a single carrier, or switch several bonds, so U needn't be one trap's. Our plane-wave PAW DFT code relaxed each charge at fixed volume and spin, first in r²SCAN (500 eV) from distorted starts and from the neighbouring charges' structures, and then in HSE06 (450 eV) from the best of those, at Γ. Spin–orbit coupling and zero-point motion are left out. Charged cells have Kumagai and Oba's correction, and vertical levels that of Gake et al., both in our own code, with the film's dielectric constants from perturbation theory in r²SCAN, at Γ in one to three of its cells.", "known_error": "In our tests, mostly on vacancies, H and main-group guests in oxides and nitrides, a site's thermodynamic level in HSE06 moved by 0.05 eV in VASP at the same structures (root mean square), by 0.2 in a cell four times as large, and by 0.2 with 60% more starts, which moved a mean of six sites by 0.1. Most hardly moved, and a few by 1 eV or more. Those starts moved HSE06's vertical levels by 0.4 eV, and formation energies in both HSE06 and r²SCAN by 0.2, apart from two sites in Si₃N₄. Where we compared them, HSE06's gaps of such cells lay from about 1.5 eV under measured ones (SiO₂ and AlN) to about 1 over (Nb₂O₅), so whether a level near an edge is in a real film's gap isn't settled.", "check_against_measurements": "In HSE06, eleven vertical levels in amorphous oxides were 0.9 eV from measured absorption, photoemission and detrapping energies (root mean square), which misses our bar of 0.6, though an absorption also has the attraction that these leave out. The error in a change was 1.2 eV, against 2.1 for predicting none. HSE06's thermodynamic levels in two silicate glasses failed against redox potentials in melts: under 80% of pairs were in order, and changes were worse than predicting none. A melt compensates each charge and these cells don't, and the errors follow the defect's charge, by about 1 eV for each unit.", "definitions": "A level is the Fermi level at which two relaxed charges are equal in energy, whatever barrier lies between them. A vertical level keeps the atoms of its first charge, and has no attraction between electron and hole. Each method's edges are its own highest filled and lowest empty levels of the same cell with nothing added. They can be tail states, and they and the film's own traps can lie on the miscoordinated atoms that a fast quench leaves. U is the level at which a charge gains an electron less that at which it loses one. A carrier counts as spread if under about half of it lies in a sphere of 15 atoms' volume. So small a cell can't hold a shallow, hydrogen-like state. A state with no unpaired electron is spin-restricted. Each method has its own state of each charge, which is the lowest that it found, except that one with a spread carrier has to be 0.7 eV lower to count. Charges that weren't tried can be lower, as the film itself can trap further carriers. A bond is any contact within 0.45 Å of the covalent radii's sum that no third atom bridges at over 80°. An atom's spin or share is that in its Voronoi cell.", "charges_tried": ["+2", "+1", "0"], "site": "4 of 6", "the_host_cells_atoms_by_number_of_bonds_in_r2scan": {"O": {"2": 1, "3": 39, "4": 31, "5": 1}, "Zr": {"5": 1, "6": 10, "7": 18, "8": 6, "9": 1}}, "structure_before_relaxing_made_from_the_r2scan_host": {"lattice_angstrom": [[11.041, -0.107, 0.122], [-0.105, 10.782, 0.028], [0.122, 0.026, 10.953]], "positions_angstrom": {"O1": [5.51, 8.08, 8.32], "O2": [8.86, 9.59, 6.84], "O3": [7.61, 2.28, 3.08], "O4": [1.16, 2.98, 8.62], "O5": [11.15, 0.5, 3.02], "O6": [10.38, 8.75, 3.16], "O7": [1.52, 3.02, 2.98], "O8": [6.47, 6.99, 5.69], "O9": [3.62, 4.67, 4.07], "O10": [1.68, 5.75, 6.64], "O11": [10.13, 2.62, 3.97], "O12": [0.01, 10.02, 5.31], "O13": [8.97, 2.96, 6.81], "O14": [3.44, 6.19, 1.74], "O15": [5.95, 10.81, 1.0], "O16": [10.96, 1.45, 0.61], "O17": [1.36, 7.7, 2.43], "O18": [6.65, 10.37, 7.87], "O19": [3.98, 9.47, 10.57], "O20": [6.3, 4.5, 7.44], "O21": [0.98, 7.93, 10.6], "O22": [0.72, 5.46, 1.34], "O23": [4.55, 5.43, 10.55], "O24": [4.47, 9.23, 6.11], "O25": [5.47, 8.26, 1.84], "O26": [9.02, 11.32, 9.09], "O27": [6.74, 1.75, 6.03], "O28": [7.2, 5.17, 1.77], "O29": [3.93, 6.95, 5.13], "O30": [5.68, 6.32, 3.46], "O31": [2.52, 0.99, 10.52], "O32": [7.64, -1.32, 10.39], "O33": [5.76, 2.84, 0.75], "O34": [9.82, 8.29, 8.94], "O35": [1.56, 7.88, 5.03], "O36": [2.75, 9.08, 8.3], "O37": [1.91, 10.08, 1.52], "O38": [4.08, 3.5, 6.29], "O39": [7.22, 4.72, 9.86], "O40": [0.88, 5.55, 4.19], "O41": [8.94, 8.22, 0.98], "O42": [7.56, 8.13, 3.37], "O43": [6.88, 9.59, 5.28], "O44": [6.84, 4.45, 4.73], "O45": [9.06, 0.79, 5.12], "O46": [0.67, 7.89, 7.31], "O47": [8.34, 10.53, 2.71], "O48": [5.5, -0.41, 3.36], "O49": [9.83, 6.15, 10.54], "O50": [5.21, 0.97, 9.47], "O51": [3.99, 3.34, 8.91], "O52": [4.86, 1.91, 4.15], "O53": [9.47, 3.35, 9.7], "O54": [9.57, 6.08, 2.7], "O55": [1.84, 5.56, 9.3], "O56": [7.26, 2.23, 8.6], "O57": [9.19, 7.46, 5.36], "O58": [6.47, 7.07, 10.67], "O59": [8.13, 1.59, 0.54], "O60": [2.18, 0.72, 4.27], "O61": [10.13, 5.5, 7.65], "O62": [3.83, 1.21, 1.72], "O63": [4.37, 0.84, 7.04], "O64": [9.39, 4.86, 4.84], "O65": [3.43, 8.74, 3.34], "O66": [2.5, 3.34, 0.59], "O67": [1.54, 2.87, 5.88], "O68": [10.7, 0.94, 7.19], "O69": [9.55, 3.51, 1.63], "O70": [7.68, 6.7, 8.24], "O71": [0.52, 10.59, 9.18], "O72": [4.08, 5.98, 7.49], "Zr73": [10.72, 9.62, 7.65], "Zr74": [2.8, 7.58, 6.77], "Zr75": [7.3, 9.25, 1.59], "Zr76": [3.0, 2.78, 4.47], "Zr77": [8.45, 4.33, 8.25], "Zr78": [0.15, 6.69, 9.0], "Zr79": [5.44, 2.51, 7.7], "Zr80": [7.26, 0.61, 10.04], "Zr81": [8.38, 7.53, 10.12], "Zr82": [1.66, 1.44, 1.62], "Zr83": [7.89, 3.7, 0.48], "Zr84": [10.78, 4.38, 3.03], "Zr85": [10.85, 1.71, 9.5], "Zr86": [5.32, 11.05, 5.41], "Zr87": [4.04, 9.83, 1.67], "Zr88": [5.87, 1.57, 2.38], "Zr89": [5.1, 5.24, 5.52], "Zr90": [5.41, 8.26, 4.19], "Zr91": [10.85, 6.29, 5.84], "Zr92": [1.23, 9.45, 3.61], "Zr93": [1.96, 9.71, 10.28], "Zr94": [7.88, 6.15, 3.91], "Zr95": [2.4, 4.1, 7.58], "Zr96": [9.0, 9.47, 4.52], "Zr97": [2.4, 5.25, 0.23], "Zr98": [5.48, 6.19, 1.32], "Zr99": [2.59, 6.54, 3.58], "Zr100": [8.26, 3.01, 4.91], "Zr101": [0.26, 1.38, 5.06], "Zr102": [9.49, 1.45, 2.2], "Zr103": [7.15, 8.35, 7.05], "Zr104": [4.1, 2.28, 10.67], "Zr105": [10.69, 7.28, 1.55], "Zr106": [8.44, 0.9, 7.16], "Zr107": [4.62, 9.93, 8.41], "Zr108": [5.67, 6.0, 8.92]}}, "gap_in_hse06_ev": 4.98, "gap_in_r2scan_ev": 3.82, "levels": [{"charges": "+2/+1", "above_valence_edge_in_hse06_ev": 1.55, "below_conduction_edge_in_hse06_ev": 3.42, "above_valence_edge_in_r2scan_ev": 0.48}, {"charges": "+1/0", "above_valence_edge_in_hse06_ev": 0.92, "below_conduction_edge_in_hse06_ev": 4.06, "above_valence_edge_in_r2scan_ev": 0.26}, {"charges": "+2/0", "above_valence_edge_in_hse06_ev": 1.24, "below_conduction_edge_in_hse06_ev": 3.74, "above_valence_edge_in_r2scan_ev": 0.37}], "vertical_levels": [{"from_charge": "+1", "to_charge": "+2", "above_valence_edge_in_hse06_ev": -0.57, "below_conduction_edge_in_hse06_ev": 5.54, "notes_on_hse06": ["Here it lies within the valence band."]}, {"from_charge": "+1", "to_charge": "0", "above_valence_edge_in_hse06_ev": 2.5, "below_conduction_edge_in_hse06_ev": 2.48}], "u_by_charge_in_hse06_ev": {"+1": -0.64}, "states_in_hse06": [{"charge": "+2", "unpaired_electrons": 0, "carriers": "bound", "lowest_of_the_charges_tried_at_fermi_levels": "below 1.24 eV", "correction_included_in_hse06_ev": 0.28, "new_bonds_between_anions": ["O6–O17 at 1.46 Å"], "trapped_pairs": [{"what": "two holes, in a new bond", "mainly_on": [{"atom": "O6", "bonds": "O at 1.46, Zr at 2.12, Zr at 2.18, Zr at 2.86 Å"}, {"atom": "O17", "bonds": "O at 1.46, Zr at 2.11, Zr at 2.27, Zr at 2.31 Å"}]}], "unpaired_electrons_tried_in_either_method": [0], "starts": {"HSE06": 2, "r²SCAN": 10}, "largest_force_ev_per_angstrom": 0.041, "relaxed_positions_of_atoms_that_moved_over_0.15_angstrom": {"O3": [7.61, 2.12, 3.12], "O6": [10.93, 8.49, 2.85], "O14": [3.34, 6.33, 1.74], "O17": [1.07, 7.78, 2.46], "O24": [4.65, 9.23, 6.14], "O41": [8.86, 8.05, 1.0], "O47": [8.57, 10.38, 2.7], "O57": [9.35, 7.48, 5.15], "O60": [2.22, 0.66, 4.43], "O70": [7.58, 6.85, 8.23], "Zr92": [1.45, 9.63, 3.73], "Zr103": [6.93, 8.44, 7.06], "Zr105": [10.59, 7.04, 1.26]}}, {"charge": "+1", "unpaired_electrons": 1, "carriers": "bound", "correction_included_in_hse06_ev": 0.06, "atoms_with_most_spin": [{"atom": "O6", "spin": 0.56, "bonds": "Zr at 2.13, Zr at 2.23, Zr at 2.25 Å"}, {"atom": "O17", "spin": 0.4, "bonds": "Zr at 2.05, Zr at 2.13, Zr at 2.14 Å"}], "other_minima": [{"uncorrected_energy_over_this_in_hse06_ev": 0.2, "unpaired_electrons": 1}, {"uncorrected_energy_over_this_in_hse06_ev": 0.48, "unpaired_electrons": 1}], "unpaired_electrons_tried_in_either_method": [1], "starts": {"HSE06": 6, "r²SCAN": 9}, "largest_force_ev_per_angstrom": 0.037, "relaxed_positions_of_atoms_that_moved_over_0.15_angstrom": {"O6": [10.49, 8.75, 3.03], "O17": [1.19, 7.71, 2.54], "O24": [4.66, 9.23, 6.14], "O57": [9.31, 7.46, 5.22], "O70": [7.61, 6.85, 8.23], "Zr103": [6.98, 8.44, 7.05], "Zr105": [10.64, 7.2, 1.43]}}, {"charge": "0", "unpaired_electrons": 0, "lowest_of_the_charges_tried_at_fermi_levels": "above 1.24 eV", "unpaired_electrons_tried_in_either_method": [0], "starts": {"HSE06": 2, "r²SCAN": 3}, "largest_force_ev_per_angstrom": 0.02}]}